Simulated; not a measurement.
{"formula": "TlCdScTe3", "space_group": "P2_1/m", "property": "orbital make-up of the electronic states", "method": {"name": "r²SCAN+rVV10, with Löwdin's projections of the states", "program": "our DFT code", "known_error": "In our tests on 61 crystals, our DFT code and VASP agreed within 0.05 eV on a centre and 1 point on a share nine times in ten, but another choice of orbitals often changes a share by 10 to 60% of itself, and typically moves a centre by 0.1 eV, or by 0.3 for an early metal's d and 0.7 for a metal's p."}, "notes": ["Our DFT code projects the states on free atoms' orbitals, made orthogonal by Löwdin's method, and our own script averages over energy, so counts and shares are approximate.", "A shell's centre is the mean energy of the middle 80% of its filled states, over all its element's atoms, and its marks are the means around their 10% and 90% points. Its count includes its share of the bonds, so a formally empty shell has one too.", "In our tests against measurement (in arXiv:1505.05245 and arXiv:2007.11150), r²SCAN put the d states of Zn and Cd 1.6 to 3.2 eV too high.", "Energies are from the valence-band top, and states are counted down to −17 eV. A shell may have gaps between its marks, so its centre is a mean and needn't be a level. Weight in a distant band can pull a mark far out, and the centre too.", "The shares of the highest filled and the lowest empty state are means over any states that are degenerate with them. Those within 0.3 eV can differ, since a flatter band nearby can outweigh that state.", "The rest of the states lies in shells that aren't named, such as most elements' outer s, or in no orbital, as between the atoms. Most metals' empty p shells aren't projected on, so their neighbours' counts and shares take in part of that weight.", "The d shell of Sc is wide enough to take in part of the neighbours' states, so its weight in the filled states can be too high.", "These states are calculated without spin–orbit coupling, which would split Te 5p and Tl 6p.", "The remaining notes are on the crystal's structure and ground state.", "Without spin–orbit coupling, a narrow gap in r²SCAN+rVV10 of a compound of Sb, Te, Hg or Tl can be too wide as well as too narrow.", "With spin–orbit coupling a gap in r²SCAN+rVV10 is usually too narrow, so it needn't be nearer the real one than the gap without."], "structure": {"cell": {"a": 8.991, "b": 4.331, "c": 10.243, "beta": 106.51}, "sites": [["Tl", "2e", 0.2105, 0.25, 0.2382], ["Cd", "2e", 0.0802, 0.25, 0.6069], ["Sc", "2e", 0.6707, 0.25, 0.1368], ["Te", "2e", 0.1094, 0.25, 0.8834], ["Te", "2e", 0.5439, 0.25, 0.8448], ["Te", "2e", 0.7481, 0.25, 0.4567]], "relaxed_in": "r²SCAN+rVV10", "starting_structure": "a calculated one from the Alexandria database"}, "values": {"filled_shells": {"Tl 6s": {"electrons_per_atom": 1.9, "centre_eV": -5.13, "lower_mark_eV": -6.3, "upper_mark_eV": -1.6}, "Tl 6p": {"electrons_per_atom": 1.1, "centre_eV": null, "lower_mark_eV": null, "upper_mark_eV": -1.5}, "Cd 4d": {"electrons_per_atom": 10.0, "centre_eV": -9.12, "lower_mark_eV": -9.6, "upper_mark_eV": -8.8}, "Sc 3d": {"electrons_per_atom": 1.7, "centre_eV": -2.21, "lower_mark_eV": null, "upper_mark_eV": -1.2}, "Te 5s": {"electrons_per_atom": 1.8, "centre_eV": -10.99, "lower_mark_eV": -11.8, "upper_mark_eV": -8.1}, "Te 5p": {"electrons_per_atom": 4.7, "centre_eV": -2.33, "lower_mark_eV": -4.6, "upper_mark_eV": -1.0}}, "shares_within_0.3_eV_of_the_valence_band_top_percent": {"Te 5p": 80, "Tl 6s": 11, "Sc 3d": 3, "Tl 6p": 3, "Te 5s": 1, "the rest": 3}, "shares_within_0.3_eV_of_the_conduction_band_bottom_percent": {"Sc 3d": 76, "Tl 6p": 7, "Te 5p": 6, "Te 5s": 1, "the rest": 10}, "shares_of_the_highest_filled_state_percent": {"Te 5p": 79, "Tl 6s": 14, "Sc 3d": 3, "Tl 6p": 1, "Te 5s": 1, "the rest": 2}, "shares_of_the_lowest_empty_state_percent": {"Sc 3d": 59, "Tl 6p": 21, "Te 5p": 7, "the rest": 13}}, "ground_state": {"method": "r²SCAN+rVV10", "program": "our DFT code", "energy_above_hull_meV_per_atom": 50, "magnetic_order": "none"}, "notes_on_the_results": {"notes": ["Part of Tl 6p lies far down, among the s bands, which pull its lower mark down to −11.2 eV, and can pull its centre too, which comes out at −4.39 eV, so neither is given as a value.", "Part of Sc 3d lies far down, among the s bands, which pull its lower mark down to −6.8 eV, so that isn't given as a value."]}, "run_times": {"this_property": ["Our DFT code, r²SCAN+rVV10 single point with density of states (12 atoms, 54 k-points, 546-point k-mesh for the density of states): 52 s on 16 vCPUs (Intel Xeon)."]}}